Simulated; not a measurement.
{"material": "monolayer SnO on TaSe₂", "family": "contacts to monolayer semiconductors", "design": {"channel": "SnO", "contact": "TaSe2", "face": null}, "system": "monolayer SnO on TaSe₂", "channel": "SnO", "contact": "TaSe₂", "contact_structure": "2H", "contact_face": "(0001)", "method": "One unstrained sheet on a slab of the contact, relaxed in r²SCAN+rVV10 by our DFT code, with 0.1 eV of Gaussian smearing, from a structure that the learned potential PET-MAD had chosen and relaxed. The free sheet's HSE06 band edges, with spin–orbit shifts from r²SCAN in VASP, are placed by the electrostatic potential at the sheet's innermost atoms. The values are the cells' weighted mean.", "check_against_measurements": {"summary": "Against published spectra of 18 monolayers on clean conductors (such as those of Bruix et al.), hole barriers were 0.20 eV off (root mean square, and 0.64 at worst), and the change from one channel to another 0.13 eV off, while three monolayer transistors' electron barriers (Xing et al. and Liu et al.) were 0.16 to 0.63 eV under the calculated ones. The change from one contact to another is much less sure: in those spectra it was 0.23 eV off, no better than predicting no change (0.20), and in devices, mostly of thicker flakes that were calculated as one sheet, it was 0.34 eV off against 0.42, a gain that rests on one laboratory's series, with only 5 of 14 large calculated changes measured at half their size or more. One more measured contact gave no result, as its relaxation didn't settle. A later comparison, with one spectrum each of MoSSe, WSSe, PtTe₂, phosphorene, arsenene and PbI₂ (such as that of Sakano et al.), was worse: their hole barriers were 0.38 eV off (0.73 for phosphorene), and a change of channel 0.41 eV, against 0.73 for predicting none. Beyond those, only the dichalcogenides of Mo and W, PtSe₂, InSe and GaSe were compared. The other properties, the metallic compounds and most of the other contacts weren't.", "properties": {"electron barrier": {"bar": "missed, with an error of 0.23 eV in a change of contact in spectra, against 0.20 for predicting no change, though it met the bar in devices and, over all the spectra, for a change of channel", "least_change_taken_as_resolved": "0.45 eV"}, "hole barrier": {"bar": "missed, with an error of 0.23 eV in a change of contact in spectra, against 0.20 for predicting no change, though it met the bar in devices and, over all the spectra, for a change of channel", "least_change_taken_as_resolved": "0.45 eV"}}, "failed": {"a barrier's change between two contacts, against spectra": "an error in a change of 0.23 eV, against a bar of 0.40 and 0.20 for predicting no change, though it beat that against devices"}}, "limits": "This is an ideal, clean and static contact to an undoped sheet, unlike a metal that is evaporated straight onto one. The free sheet's edges are moved rigidly, which leaves out the contact's screening of the gap and the mixing of their states. Barriers read from transistors can be far lower. Only pure Fe, Co and Ni have spin, and no charge density wave is looked for, though a contact's free top layer can relax into one. The sheet can shift one thin slab's work function by up to about 0.3 eV.", "definitions": "The electron barrier is the sheet's conduction edge less the Fermi level, and the hole barrier the Fermi level less its valence edge. The spacing is between the two facing planes of atoms. The work of separation parts the two without letting either relax.", "free_sheet": {"structure": "litharge type", "lattice_A": [3.755, 3.755], "ionisation_energy_eV": 6.131, "electron_affinity_eV": 2.143}, "values": {"electron_barrier_eV": 3.029, "hole_barrier_eV": 0.96, "work_function_of_slab_underside_eV": 5.613, "vacuum_level_change_on_adding_sheet_eV": -0.415, "rigid_work_of_separation_J_per_m2": 0.247, "spacing_between_outer_planes_A": 3.535}, "cells": [{"contact_thickness": "2 layers", "contact_strains": [-0.0169, -0.027], "area_A2": 197.39, "weight": 0.365, "values": {"electron_barrier_eV": 2.93, "hole_barrier_eV": 1.058, "work_function_of_slab_underside_eV": 5.558, "vacuum_level_change_on_adding_sheet_eV": -0.454, "rigid_work_of_separation_J_per_m2": 0.259, "spacing_between_outer_planes_A": 3.526}, "largest_force_eV_per_A": 0.021, "structure_from_learned_potential": {"cell_A": [[-11.265, 7.51, 0.0], [-3.755, -15.019, 0.0], [0.0, 0.0, 29.788]], "symbols": ["Sn", "Sn", "O", "O", "Sn", "Sn", "O", "O", "Sn", "Sn", "O", "O", "Sn", "Sn", "O", "O", "Sn", "Sn", "O", "O", "Sn", "Sn", "O", "O", "Sn", "Sn", "O", "O", "Sn", "Sn", "O", "O", "Sn", "Sn", "O", "O", "Sn", "Sn", "O", "O", "Sn", "Sn", "O", "O", "Sn", "Sn", "O", "O", "Sn", "Sn", "O", "O", "Sn", "Sn", "O", "O", "Se", "Se", "Se", "Se", "Se", "Se", "Se", "Se", "Se", "Se", "Se", "Se", "Se", "Se", "Se", "Se", "Se", "Se", "Se", "Se", "Ta", "Ta", "Ta", "Ta", "Ta", "Ta", "Ta", "Ta", "Ta", "Ta", "Ta", "Ta", "Ta", "Ta", "Ta", "Ta", "Ta", "Ta", "Ta", "Ta", "Se", "Se", "Se", "Se", "Se", "Se", "Se", "Se", "Se", "Se", "Se", "Se", "Se", "Se", "Se", "Se", "Se", "Se", "Se", "Se", "Se", "Se", "Se", "Se", "Se", "Se", "Se", "Se", "Se", "Se", "Se", "Se", "Se", "Se", "Se", "Se", "Se", "Se", "Se", "Se", "Ta", "Ta", "Ta", "Ta", "Ta", "Ta", "Ta", "Ta", "Ta", "Ta", "Ta", "Ta", "Ta", "Ta", "Ta", "Ta", "Ta", "Ta", "Ta", "Ta", "Se", "Se", "Se", "Se", "Se", "Se", "Se", "Se", "Se", "Se", "Se", "Se", "Se", "Se", "Se", "Se", "Se", "Se", "Se", "Se"], "positions_A": [[-19.379, -6.68, 22.736], [-17.464, -4.793, 20.412], [-19.373, -4.806, 21.551], [-17.478, -6.665, 21.61], [-19.375, -2.936, 22.739], [-17.488, -1.044, 20.394], [-19.377, -1.054, 21.573], [-17.486, -2.916, 21.593], [-19.367, 0.825, 22.742], [-17.49, 2.703, 20.376], [-19.383, 2.696, 21.552], [-17.488, 0.835, 21.575], [-19.381, 4.578, 22.715], [-17.489, 6.447, 20.367], [-19.387, 6.45, 21.53], [-17.494, 4.581, 21.564], [-15.604, -10.438, 22.783], [-13.744, -8.554, 20.416], [-15.604, -8.551, 21.636], [-13.744, -10.438, 21.587], [-15.603, -6.668, 22.788], [-13.72, -4.811, 20.419], [-15.598, -4.793, 21.608], [-13.735, -6.682, 21.609], [-15.601, -2.911, 22.76], [-13.709, -1.058, 20.4], [-15.601, -1.045, 21.567], [-13.722, -2.925, 21.595], [-15.602, 0.835, 22.736], [-13.704, 2.718, 20.408], [-15.604, 2.712, 21.56], [-13.723, 0.831, 21.573], [-15.616, 4.586, 22.738], [-13.698, 6.475, 20.425], [-15.608, 6.464, 21.562], [-13.723, 4.594, 21.6], [-11.865, -10.462, 22.749], [-10.006, -8.574, 20.407], [-11.871, -8.57, 21.604], [-9.992, -10.454, 21.574], [-11.862, -6.701, 22.784], [-10.018, -4.834, 20.403], [-11.864, -4.818, 21.631], [-9.994, -6.7, 21.602], [-11.848, -2.93, 22.77], [-10.018, -1.055, 20.375], [-11.857, -1.051, 21.609], [-9.999, -2.939, 21.552], [-11.851, 0.826, 22.762], [-10.004, 2.714, 20.386], [-11.856, 2.71, 21.614], [-9.995, 0.828, 21.556], [-8.116, 0.811, 22.716], [-6.236, 2.689, 20.375], [-8.118, 2.695, 21.556], [-6.235, 0.815, 21.555], [-0.151, 0.011, 17.03], [-2.961, 1.872, 16.955], [-3.16, -1.505, 16.96], [-3.357, -4.874, 16.966], [-3.545, -8.248, 16.991], [-3.725, -11.627, 17.016], [-5.724, 3.775, 16.954], [-5.923, 0.392, 16.95], [-6.12, -2.996, 16.948], [-6.317, -6.383, 16.949], [-6.515, -9.767, 16.952], [-8.552, 5.628, 17.02], [-8.728, 2.25, 16.998], [-8.906, -1.121, 16.972], [-9.095, -4.491, 16.964], [-9.286, -7.866, 16.954], [-11.594, 4.139, 17.044], [-11.771, 0.757, 17.067], [-11.948, -2.626, 17.063], [-12.127, -6.012, 17.045], [-2.06, 0.121, 15.298], [-4.887, 2.019, 15.257], [-5.081, -1.364, 15.255], [-5.274, -4.749, 15.256], [-5.456, -8.135, 15.27], [-5.634, -11.518, 15.285], [-7.693, 3.895, 15.309], [-7.875, 0.52, 15.284], [-8.06, -2.862, 15.268], [-8.251, -6.237, 15.261], [-8.444, -9.619, 15.259], [-10.521, 5.768, 15.356], [-10.714, 2.386, 15.362], [-10.904, -0.987, 15.361], [-11.089, -4.367, 15.351], [-11.271, -7.746, 15.33], [-2.242, -3.255, 15.311], [-2.428, -6.632, 15.334], [-13.885, -2.496, 15.35], [-14.08, -5.873, 15.356], [-0.099, 0.005, 13.651], [-2.925, 1.87, 13.596], [-3.11, -1.51, 13.607], [-3.293, -4.89, 13.621], [-3.478, -8.264, 13.637], [-3.664, -11.638, 13.648], [-5.772, 3.773, 13.588], [-5.951, 0.389, 13.575], [-6.133, -2.995, 13.568], [-6.316, -6.384, 13.57], [-6.497, -9.768, 13.581], [-8.588, 5.652, 13.649], [-8.784, 2.276, 13.638], [-8.978, -1.103, 13.625], [-9.168, -4.483, 13.612], [-9.348, -7.864, 13.6], [-11.555, 4.134, 13.655], [-11.752, 0.759, 13.662], [-11.949, -2.615, 13.666], [-12.146, -5.99, 13.66], [-1.064, -1.627, 10.372], [-3.88, 0.25, 10.372], [-4.068, -3.129, 10.372], [-4.256, -6.508, 10.372], [-4.443, -9.888, 10.372], [-4.631, -13.267, 10.372], [-6.696, 2.128, 10.372], [-6.884, -1.252, 10.372], [-7.072, -4.631, 10.372], [-7.259, -8.01, 10.372], [-7.447, -11.39, 10.372], [-9.512, 4.005, 10.372], [-9.7, 0.626, 10.372], [-9.888, -2.754, 10.372], [-10.076, -6.133, 10.372], [-10.263, -9.512, 10.372], [-12.516, 2.503, 10.372], [-12.704, -0.876, 10.372], [-12.892, -4.256, 10.372], [-13.08, -7.635, 10.372], [-1.94, 0.125, 8.693], [-4.756, 2.003, 8.693], [-4.944, -1.377, 8.693], [-5.132, -4.756, 8.693], [-5.319, -8.136, 8.693], [-5.507, -11.515, 8.693], [-7.572, 3.88, 8.693], [-7.76, 0.501, 8.693], [-7.948, -2.879, 8.693], [-8.136, -6.258, 8.693], [-8.323, -9.638, 8.693], [-10.388, 5.758, 8.693], [-10.576, 2.378, 8.693], [-10.764, -1.001, 8.693], [-10.952, -4.381, 8.693], [-11.14, -7.76, 8.693], [-2.128, -3.254, 8.693], [-2.316, -6.634, 8.693], [-13.768, -2.503, 8.693], [-13.956, -5.883, 8.693], [-1.064, -1.627, 7.0], [-3.88, 0.25, 7.0], [-4.068, -3.129, 7.0], [-4.256, -6.508, 7.0], [-4.443, -9.888, 7.0], [-4.631, -13.267, 7.0], [-6.696, 2.128, 7.0], [-6.884, -1.252, 7.0], [-7.072, -4.631, 7.0], [-7.259, -8.01, 7.0], [-7.447, -11.39, 7.0], [-9.512, 4.005, 7.0], [-9.7, 0.626, 7.0], [-9.888, -2.754, 7.0], [-10.076, -6.133, 7.0], [-10.263, -9.512, 7.0], [-12.516, 2.503, 7.0], [-12.704, -0.876, 7.0], [-12.892, -4.256, 7.0], [-13.08, -7.635, 7.0]]}, "structure_after_dft": {"cell_A": [[-11.265, 7.51, 0.0], [-3.755, -15.019, 0.0], [0.0, 0.0, 29.788]], "symbols": ["Sn", "Sn", "O", "O", "Sn", "Sn", "O", "O", "Sn", "Sn", "O", "O", "Sn", "Sn", "O", "O", "Sn", "Sn", "O", "O", "Sn", "Sn", "O", "O", "Sn", "Sn", "O", "O", "Sn", "Sn", "O", "O", "Sn", "Sn", "O", "O", "Sn", "Sn", "O", "O", "Sn", "Sn", "O", "O", "Sn", "Sn", "O", "O", "Sn", "Sn", "O", "O", "Sn", "Sn", "O", "O", "Se", "Se", "Se", "Se", "Se", "Se", "Se", "Se", "Se", "Se", "Se", "Se", "Se", "Se", "Se", "Se", "Se", "Se", "Se", "Se", "Ta", "Ta", "Ta", "Ta", "Ta", "Ta", "Ta", "Ta", "Ta", "Ta", "Ta", "Ta", "Ta", "Ta", "Ta", "Ta", "Ta", "Ta", "Ta", "Ta", "Se", "Se", "Se", "Se", "Se", "Se", "Se", "Se", "Se", "Se", "Se", "Se", "Se", "Se", "Se", "Se", "Se", "Se", "Se", "Se", "Se", "Se", "Se", "Se", "Se", "Se", "Se", "Se", "Se", "Se", "Se", "Se", "Se", "Se", "Se", "Se", "Se", "Se", "Se", "Se", "Ta", "Ta", "Ta", "Ta", "Ta", "Ta", "Ta", "Ta", "Ta", "Ta", "Ta", "Ta", "Ta", "Ta", "Ta", "Ta", "Ta", "Ta", "Ta", "Ta", "Se", "Se", "Se", "Se", "Se", "Se", "Se", "Se", "Se", "Se", "Se", "Se", "Se", "Se", "Se", "Se", "Se", "Se", "Se", "Se"], "positions_A": [[-19.347, -6.674, 22.751], [-17.444, -4.779, 20.424], [-19.347, -4.797, 21.57], [-17.454, -6.66, 21.609], [-19.355, -2.914, 22.742], [-17.458, -1.025, 20.409], [-19.359, -1.038, 21.557], [-17.466, -2.898, 21.595], [-19.355, 0.835, 22.741], [-17.464, 2.714, 20.392], [-19.362, 2.707, 21.554], [-17.469, 0.845, 21.582], [-19.349, 4.578, 22.742], [-17.463, 6.45, 20.394], [-19.353, 6.449, 21.557], [-17.465, 4.58, 21.577], [-15.581, -10.429, 22.831], [-13.725, -8.56, 20.457], [-15.581, -8.548, 21.673], [-13.717, -10.44, 21.636], [-15.59, -6.653, 22.81], [-13.701, -4.801, 20.458], [-15.584, -4.78, 21.626], [-13.717, -6.676, 21.638], [-15.594, -2.896, 22.783], [-13.674, -1.044, 20.458], [-15.581, -1.028, 21.591], [-13.704, -2.916, 21.636], [-15.591, 0.85, 22.764], [-13.662, 2.711, 20.452], [-15.577, 2.713, 21.569], [-13.693, 0.837, 21.635], [-15.59, 4.586, 22.757], [-13.667, 6.472, 20.456], [-15.576, 6.461, 21.579], [-13.69, 4.589, 21.631], [-11.831, -10.457, 22.782], [-10.0, -8.563, 20.415], [-11.849, -8.567, 21.631], [-9.971, -10.445, 21.577], [-11.84, -6.696, 22.808], [-10.012, -4.805, 20.434], [-11.848, -4.806, 21.664], [-9.983, -6.685, 21.599], [-11.834, -2.928, 22.823], [-10.001, -1.049, 20.429], [-11.834, -1.047, 21.674], [-9.98, -2.931, 21.609], [-11.825, 0.829, 22.829], [-9.984, 2.706, 20.451], [-11.822, 2.709, 21.678], [-9.967, 0.822, 21.619], [-8.077, 0.805, 22.756], [-6.219, 2.692, 20.404], [-8.086, 2.691, 21.597], [-6.201, 0.813, 21.574], [-0.012, 0.042, 16.939], [-2.83, 1.869, 16.806], [-3.049, -1.499, 16.889], [-3.239, -4.868, 16.814], [-3.454, -8.248, 16.922], [-3.614, -11.614, 16.895], [-5.61, 3.814, 16.885], [-5.794, 0.402, 16.877], [-6.011, -2.972, 16.864], [-6.219, -6.387, 16.886], [-6.405, -9.751, 16.91], [-8.43, 5.65, 16.892], [-8.63, 2.264, 16.949], [-8.799, -1.101, 16.835], [-9.0, -4.487, 16.928], [-9.172, -7.857, 16.872], [-11.462, 4.144, 16.98], [-11.636, 0.778, 16.962], [-11.83, -2.639, 16.995], [-12.009, -5.983, 17.004], [-1.905, 0.046, 15.205], [-4.835, 2.078, 15.175], [-4.958, -1.349, 15.176], [-5.248, -4.766, 15.182], [-5.38, -8.147, 15.189], [-5.542, -11.438, 15.189], [-7.565, 3.831, 15.228], [-7.726, 0.602, 15.206], [-7.974, -2.93, 15.192], [-8.16, -6.178, 15.186], [-8.284, -9.574, 15.173], [-10.442, 5.772, 15.268], [-10.572, 2.422, 15.27], [-10.868, -1.021, 15.266], [-10.953, -4.407, 15.262], [-11.133, -7.67, 15.248], [-2.068, -3.188, 15.226], [-2.291, -6.718, 15.25], [-13.721, -2.432, 15.268], [-13.888, -5.829, 15.271], [0.038, 0.035, 13.564], [-2.809, 1.869, 13.553], [-3.012, -1.509, 13.5], [-3.19, -4.883, 13.604], [-3.394, -8.261, 13.541], [-3.556, -11.625, 13.587], [-5.654, 3.811, 13.495], [-5.823, 0.396, 13.493], [-6.024, -2.975, 13.5], [-6.22, -6.389, 13.482], [-6.391, -9.746, 13.452], [-8.452, 5.667, 13.614], [-8.672, 2.283, 13.522], [-8.849, -1.09, 13.598], [-9.06, -4.483, 13.489], [-9.227, -7.854, 13.522], [-11.43, 4.14, 13.544], [-11.623, 0.778, 13.582], [-11.833, -2.633, 13.556], [-12.024, -5.97, 13.532], [-1.064, -1.627, 10.423], [-3.88, 0.25, 10.423], [-4.068, -3.129, 10.423], [-4.256, -6.508, 10.423], [-4.443, -9.888, 10.423], [-4.631, -13.267, 10.423], [-6.696, 2.128, 10.423], [-6.884, -1.252, 10.423], [-7.072, -4.631, 10.423], [-7.259, -8.01, 10.423], [-7.447, -11.39, 10.423], [-9.512, 4.005, 10.423], [-9.7, 0.626, 10.423], [-9.888, -2.754, 10.423], [-10.076, -6.133, 10.423], [-10.263, -9.512, 10.423], [-12.516, 2.503, 10.423], [-12.704, -0.876, 10.423], [-12.892, -4.256, 10.423], [-13.08, -7.635, 10.423], [-1.94, 0.125, 8.744], [-4.756, 2.003, 8.744], [-4.944, -1.377, 8.744], [-5.132, -4.756, 8.744], [-5.319, -8.136, 8.744], [-5.507, -11.515, 8.744], [-7.572, 3.88, 8.744], [-7.76, 0.501, 8.744], [-7.948, -2.879, 8.744], [-8.136, -6.258, 8.744], [-8.323, -9.638, 8.744], [-10.388, 5.758, 8.744], [-10.576, 2.378, 8.744], [-10.764, -1.001, 8.744], [-10.952, -4.381, 8.744], [-11.14, -7.76, 8.744], [-2.128, -3.254, 8.744], [-2.316, -6.634, 8.744], [-13.768, -2.503, 8.744], [-13.956, -5.883, 8.744], [-1.064, -1.627, 7.053], [-3.88, 0.25, 7.053], [-4.068, -3.129, 7.053], [-4.256, -6.508, 7.053], [-4.443, -9.888, 7.053], [-4.631, -13.267, 7.053], [-6.696, 2.128, 7.053], [-6.884, -1.252, 7.053], [-7.072, -4.631, 7.053], [-7.259, -8.01, 7.053], [-7.447, -11.39, 7.053], [-9.512, 4.005, 7.053], [-9.7, 0.626, 7.053], [-9.888, -2.754, 7.053], [-10.076, -6.133, 7.053], [-10.263, -9.512, 7.053], [-12.516, 2.503, 7.053], [-12.704, -0.876, 7.053], [-12.892, -4.256, 7.053], [-13.08, -7.635, 7.053]]}}, {"contact_thickness": "2 layers", "contact_strains": [0.0321, -0.0069], "area_A2": 211.49, "weight": 0.635, "values": {"electron_barrier_eV": 3.085, "hole_barrier_eV": 0.903, "work_function_of_slab_underside_eV": 5.645, "vacuum_level_change_on_adding_sheet_eV": -0.393, "rigid_work_of_separation_J_per_m2": 0.24, "spacing_between_outer_planes_A": 3.54}, "largest_force_eV_per_A": 0.032, "structure_from_learned_potential": {"cell_A": [[3.755, 11.265, 0.0], [-18.774, 0.0, 0.0], [0.0, 0.0, 29.708]], "symbols": ["Sn", "Sn", "O", "O", "Sn", "Sn", "O", "O", "Sn", "Sn", "O", "O", "Sn", "Sn", "O", "O", "Sn", "Sn", "O", "O", "Sn", "Sn", "O", "O", "Sn", "Sn", "O", "O", "Sn", "Sn", "O", "O", "Sn", "Sn", "O", "O", "Sn", "Sn", "O", "O", "Sn", "Sn", "O", "O", "Sn", "Sn", "O", "O", "Sn", "Sn", "O", "O", "Sn", "Sn", "O", "O", "Sn", "Sn", "O", "O", "Se", "Se", "Se", "Se", "Se", "Se", "Se", "Se", "Se", "Se", "Se", "Se", "Se", "Se", "Se", "Se", "Se", "Se", "Se", "Se", "Ta", "Ta", "Ta", "Ta", "Ta", "Ta", "Ta", "Ta", "Ta", "Ta", "Ta", "Ta", "Ta", "Ta", "Ta", "Ta", "Ta", "Ta", "Ta", "Ta", "Se", "Se", "Se", "Se", "Se", "Se", "Se", "Se", "Se", "Se", "Se", "Se", "Se", "Se", "Se", "Se", "Se", "Se", "Se", "Se", "Se", "Se", "Se", "Se", "Se", "Se", "Se", "Se", "Se", "Se", "Se", "Se", "Se", "Se", "Se", "Se", "Se", "Se", "Se", "Se", "Ta", "Ta", "Ta", "Ta", "Ta", "Ta", "Ta", "Ta", "Ta", "Ta", "Ta", "Ta", "Ta", "Ta", "Ta", "Ta", "Ta", "Ta", "Ta", "Ta", "Se", "Se", "Se", "Se", "Se", "Se", "Se", "Se", "Se", "Se", "Se", "Se", "Se", "Se", "Se", "Se", "Se", "Se", "Se", "Se"], "positions_A": [[-24.614, 7.839, 22.643], [-22.837, 9.752, 20.213], [-24.635, 9.718, 21.503], [-22.773, 7.839, 21.384], [-24.647, 11.622, 22.646], [-22.902, 13.59, 20.264], [-24.722, 13.545, 21.543], [-22.837, 11.662, 21.373], [-24.744, 15.436, 22.676], [-22.876, 17.326, 20.333], [-24.76, 17.333, 21.523], [-22.885, 15.462, 21.501], [-20.87, 7.843, 22.471], [-19.108, 9.808, 20.095], [-20.94, 9.764, 21.359], [-19.048, 7.876, 21.211], [-20.944, 11.663, 22.512], [-19.143, 13.597, 20.137], [-21.009, 13.587, 21.384], [-19.132, 11.712, 21.273], [-20.941, 15.416, 22.595], [-19.081, 17.264, 20.18], [-20.944, 17.274, 21.41], [-19.076, 15.417, 21.403], [-17.218, 7.907, 22.437], [-15.329, 9.805, 20.124], [-17.248, 9.822, 21.282], [-15.351, 7.939, 21.29], [-17.24, 11.69, 22.448], [-15.279, 13.483, 20.101], [-17.212, 13.544, 21.224], [-15.338, 11.67, 21.349], [-17.139, 15.37, 22.462], [-15.263, 17.228, 20.083], [-17.129, 17.225, 21.275], [-15.252, 15.34, 21.281], [-13.528, 7.958, 22.573], [-11.509, 9.74, 20.285], [-13.469, 9.806, 21.332], [-11.598, 7.933, 21.53], [-13.456, 11.651, 22.53], [-11.446, 13.439, 20.219], [-13.373, 13.468, 21.291], [-11.503, 11.598, 21.478], [-13.401, 15.361, 22.463], [-11.508, 17.271, 20.156], [-13.396, 17.25, 21.308], [-11.502, 15.359, 21.316], [-9.7, 7.909, 22.708], [-7.752, 9.719, 20.337], [-9.638, 9.734, 21.489], [-7.78, 7.878, 21.591], [-9.64, 11.609, 22.662], [-7.775, 13.503, 20.305], [-9.626, 13.478, 21.505], [-7.747, 11.601, 21.49], [-9.708, 15.407, 22.602], [-7.826, 17.318, 20.305], [-9.725, 17.32, 21.464], [-7.831, 15.429, 21.454], [1.169, 9.116, 16.804], [1.886, 5.741, 16.801], [-2.216, 10.245, 16.812], [-1.488, 6.869, 16.791], [-0.729, 3.502, 16.769], [0.037, 0.125, 16.78], [-4.857, 7.977, 16.827], [-4.088, 4.592, 16.785], [-3.321, 1.219, 16.784], [-8.25, 9.098, 16.816], [-7.454, 5.72, 16.797], [-6.693, 2.354, 16.811], [-11.62, 10.261, 16.776], [-10.842, 6.887, 16.825], [-10.094, 3.499, 16.874], [-9.359, 0.101, 16.873], [-14.226, 8.006, 16.839], [-13.495, 4.616, 16.868], [-12.762, 1.221, 16.85], [-16.15, 2.364, 16.787], [-0.84, 8.761, 15.164], [-0.1, 5.39, 15.142], [-4.239, 9.884, 15.198], [-3.485, 6.502, 15.158], [-2.722, 3.116, 15.134], [1.798, 10.997, 15.145], [-6.85, 7.631, 15.178], [-6.086, 4.238, 15.155], [-5.335, 0.865, 15.163], [-10.23, 8.758, 15.162], [-9.478, 5.372, 15.199], [-8.734, 1.994, 15.222], [-13.618, 9.876, 15.156], [-12.856, 6.5, 15.207], [-12.105, 3.128, 15.231], [-7.598, 11.015, 15.214], [-16.219, 7.634, 15.176], [-15.474, 4.262, 15.184], [-14.732, 0.892, 15.164], [-18.127, 2.007, 15.131], [1.163, 9.105, 13.518], [1.924, 5.746, 13.527], [-2.238, 10.244, 13.535], [-1.482, 6.88, 13.512], [-0.723, 3.499, 13.489], [0.038, 0.103, 13.497], [-4.858, 8.008, 13.532], [-4.103, 4.616, 13.5], [-3.349, 1.221, 13.502], [-8.222, 9.138, 13.538], [-7.488, 5.742, 13.531], [-6.747, 2.348, 13.536], [-11.604, 10.258, 13.516], [-10.859, 6.857, 13.542], [-10.109, 3.481, 13.574], [-9.36, 0.12, 13.567], [-14.221, 7.977, 13.533], [-13.464, 4.612, 13.564], [-12.713, 1.25, 13.56], [-16.103, 2.381, 13.515], [0.501, 7.134, 10.29], [-17.523, 3.755, 10.29], [-2.879, 8.261, 10.29], [-2.128, 4.881, 10.29], [-1.377, 1.502, 10.29], [-15.645, 9.387, 10.29], [-5.507, 6.008, 10.29], [-4.756, 2.628, 10.29], [-0.25, 10.514, 10.29], [-8.886, 7.134, 10.29], [-8.136, 3.755, 10.29], [-7.385, 0.376, 10.29], [-12.266, 8.261, 10.29], [-11.515, 4.881, 10.29], [-10.764, 1.502, 10.29], [-6.258, 9.387, 10.29], [-14.894, 6.008, 10.29], [-14.143, 2.628, 10.29], [-9.638, 10.514, 10.29], [-16.772, 0.376, 10.29], [-0.876, 8.636, 8.653], [-0.125, 5.257, 8.653], [-4.256, 9.763, 8.653], [-3.504, 6.383, 8.653], [-2.754, 3.004, 8.653], [1.752, 10.889, 8.653], [-6.884, 7.51, 8.653], [-6.133, 4.13, 8.653], [-5.382, 0.751, 8.653], [-10.263, 8.636, 8.653], [-9.512, 5.257, 8.653], [-8.761, 1.877, 8.653], [-13.643, 9.763, 8.653], [-12.892, 6.383, 8.653], [-12.141, 3.004, 8.653], [-7.635, 10.889, 8.653], [-16.271, 7.51, 8.653], [-15.52, 4.13, 8.653], [-14.769, 0.751, 8.653], [-18.148, 1.877, 8.653], [0.501, 7.134, 7.0], [-17.523, 3.755, 7.0], [-2.879, 8.261, 7.0], [-2.128, 4.881, 7.0], [-1.377, 1.502, 7.0], [-15.645, 9.387, 7.0], [-5.507, 6.008, 7.0], [-4.756, 2.628, 7.0], [-0.25, 10.514, 7.0], [-8.886, 7.134, 7.0], [-8.136, 3.755, 7.0], [-7.385, 0.376, 7.0], [-12.266, 8.261, 7.0], [-11.515, 4.881, 7.0], [-10.764, 1.502, 7.0], [-6.258, 9.387, 7.0], [-14.894, 6.008, 7.0], [-14.143, 2.628, 7.0], [-9.638, 10.514, 7.0], [-16.772, 0.376, 7.0]]}, "structure_after_dft": {"cell_A": [[3.755, 11.265, 0.0], [-18.774, 0.0, 0.0], [0.0, 0.0, 29.708]], "symbols": ["Sn", "Sn", "O", "O", "Sn", "Sn", "O", "O", "Sn", "Sn", "O", "O", "Sn", "Sn", "O", "O", "Sn", "Sn", "O", "O", "Sn", "Sn", "O", "O", "Sn", "Sn", "O", "O", "Sn", "Sn", "O", "O", "Sn", "Sn", "O", "O", "Sn", "Sn", "O", "O", "Sn", "Sn", "O", "O", "Sn", "Sn", "O", "O", "Sn", "Sn", "O", "O", "Sn", "Sn", "O", "O", "Sn", "Sn", "O", "O", "Se", "Se", "Se", "Se", "Se", "Se", "Se", "Se", "Se", "Se", "Se", "Se", "Se", "Se", "Se", "Se", "Se", "Se", "Se", "Se", "Ta", "Ta", "Ta", "Ta", "Ta", "Ta", "Ta", "Ta", "Ta", "Ta", "Ta", "Ta", "Ta", "Ta", "Ta", "Ta", "Ta", "Ta", "Ta", "Ta", "Se", "Se", "Se", "Se", "Se", "Se", "Se", "Se", "Se", "Se", "Se", "Se", "Se", "Se", "Se", "Se", "Se", "Se", "Se", "Se", "Se", "Se", "Se", "Se", "Se", "Se", "Se", "Se", "Se", "Se", "Se", "Se", "Se", "Se", "Se", "Se", "Se", "Se", "Se", "Se", "Ta", "Ta", "Ta", "Ta", "Ta", "Ta", "Ta", "Ta", "Ta", "Ta", "Ta", "Ta", "Ta", "Ta", "Ta", "Ta", "Ta", "Ta", "Ta", "Ta", "Se", "Se", "Se", "Se", "Se", "Se", "Se", "Se", "Se", "Se", "Se", "Se", "Se", "Se", "Se", "Se", "Se", "Se", "Se", "Se"], "positions_A": [[-24.592, 7.807, 22.676], [-22.835, 9.742, 20.253], [-24.613, 9.689, 21.555], [-22.742, 7.813, 21.404], [-24.627, 11.606, 22.704], [-22.936, 13.599, 20.308], [-24.724, 13.548, 21.617], [-22.844, 11.659, 21.39], [-24.737, 15.447, 22.741], [-22.893, 17.34, 20.368], [-24.769, 17.342, 21.578], [-22.901, 15.477, 21.527], [-20.854, 7.829, 22.497], [-19.116, 9.807, 20.129], [-20.935, 9.762, 21.393], [-19.044, 7.865, 21.221], [-20.952, 11.678, 22.528], [-19.154, 13.603, 20.147], [-21.029, 13.602, 21.388], [-19.152, 11.729, 21.276], [-20.944, 15.422, 22.603], [-19.054, 17.254, 20.208], [-20.928, 17.265, 21.394], [-19.069, 15.403, 21.419], [-17.245, 7.915, 22.49], [-15.331, 9.801, 20.201], [-17.269, 9.838, 21.328], [-15.375, 7.946, 21.361], [-17.263, 11.71, 22.472], [-15.241, 13.456, 20.149], [-17.206, 13.534, 21.204], [-15.338, 11.664, 21.415], [-17.134, 15.339, 22.482], [-15.238, 17.195, 20.132], [-17.1, 17.19, 21.31], [-15.225, 15.301, 21.324], [-13.55, 7.967, 22.665], [-11.507, 9.722, 20.374], [-13.478, 9.8, 21.406], [-11.612, 7.933, 21.637], [-13.458, 11.635, 22.612], [-11.427, 13.411, 20.316], [-13.35, 13.435, 21.369], [-11.489, 11.565, 21.569], [-13.4, 15.338, 22.536], [-11.513, 17.263, 20.251], [-13.398, 17.234, 21.392], [-11.496, 15.342, 21.394], [-9.689, 7.895, 22.79], [-7.75, 9.71, 20.416], [-9.625, 9.71, 21.566], [-7.768, 7.858, 21.654], [-9.63, 11.58, 22.756], [-7.787, 13.503, 20.406], [-9.621, 13.457, 21.614], [-7.732, 11.579, 21.568], [-9.718, 15.402, 22.7], [-7.851, 17.327, 20.409], [-9.747, 17.328, 21.566], [-7.846, 15.435, 21.545], [1.174, 9.082, 16.778], [1.899, 5.709, 16.701], [-2.234, 10.237, 16.688], [-1.52, 6.886, 16.739], [-0.757, 3.504, 16.667], [0.031, 0.118, 16.735], [-4.843, 7.951, 16.74], [-4.1, 4.586, 16.748], [-3.306, 1.172, 16.716], [-8.264, 9.082, 16.718], [-7.476, 5.697, 16.634], [-6.739, 2.334, 16.736], [-11.646, 10.263, 16.643], [-10.863, 6.883, 16.741], [-10.107, 3.459, 16.773], [-9.36, 0.092, 16.824], [-14.207, 7.948, 16.755], [-13.48, 4.577, 16.838], [-12.736, 1.181, 16.737], [-16.183, 2.367, 16.712], [-0.772, 8.738, 15.094], [-0.117, 5.438, 15.071], [-4.33, 9.894, 15.103], [-3.484, 6.438, 15.076], [-2.836, 3.098, 15.058], [1.834, 10.901, 15.075], [-6.826, 7.679, 15.069], [-6.019, 4.147, 15.055], [-5.308, 0.928, 15.081], [-10.234, 8.713, 15.053], [-9.577, 5.324, 15.087], [-8.754, 1.948, 15.116], [-13.735, 9.832, 15.068], [-12.846, 6.386, 15.111], [-12.153, 3.158, 15.124], [-7.516, 10.964, 15.106], [-16.221, 7.675, 15.097], [-15.381, 4.234, 15.102], [-14.717, 0.956, 15.072], [-18.151, 1.963, 15.052], [1.167, 9.072, 13.399], [1.924, 5.712, 13.478], [-2.24, 10.227, 13.498], [-1.508, 6.89, 13.428], [-0.748, 3.501, 13.448], [0.022, 0.1, 13.39], [-4.832, 7.972, 13.434], [-4.101, 4.603, 13.371], [-3.325, 1.168, 13.42], [-8.245, 9.114, 13.425], [-7.5, 5.714, 13.478], [-6.774, 2.32, 13.426], [-11.64, 10.26, 13.462], [-10.886, 6.854, 13.423], [-10.122, 3.437, 13.458], [-9.359, 0.099, 13.413], [-14.214, 7.92, 13.439], [-13.467, 4.571, 13.403], [-12.705, 1.202, 13.473], [-16.149, 2.379, 13.431], [0.501, 7.134, 10.33], [-17.523, 3.755, 10.33], [-2.879, 8.261, 10.33], [-2.128, 4.881, 10.33], [-1.377, 1.502, 10.33], [-15.645, 9.387, 10.33], [-5.507, 6.008, 10.33], [-4.756, 2.628, 10.33], [-0.25, 10.514, 10.33], [-8.886, 7.134, 10.33], [-8.136, 3.755, 10.33], [-7.385, 0.376, 10.33], [-12.266, 8.261, 10.33], [-11.515, 4.881, 10.33], [-10.764, 1.502, 10.33], [-6.258, 9.387, 10.33], [-14.894, 6.008, 10.33], [-14.143, 2.628, 10.33], [-9.638, 10.514, 10.33], [-16.772, 0.376, 10.33], [-0.876, 8.636, 8.688], [-0.125, 5.257, 8.688], [-4.256, 9.763, 8.688], [-3.504, 6.383, 8.688], [-2.754, 3.004, 8.688], [1.752, 10.889, 8.688], [-6.884, 7.51, 8.688], [-6.133, 4.13, 8.688], [-5.382, 0.751, 8.688], [-10.263, 8.636, 8.688], [-9.512, 5.257, 8.688], [-8.761, 1.877, 8.688], [-13.643, 9.763, 8.688], [-12.892, 6.383, 8.688], [-12.141, 3.004, 8.688], [-7.635, 10.889, 8.688], [-16.271, 7.51, 8.688], [-15.52, 4.13, 8.688], [-14.769, 0.751, 8.688], [-18.148, 1.877, 8.688], [0.501, 7.134, 7.034], [-17.523, 3.755, 7.034], [-2.879, 8.261, 7.034], [-2.128, 4.881, 7.034], [-1.377, 1.502, 7.034], [-15.645, 9.387, 7.034], [-5.507, 6.008, 7.034], [-4.756, 2.628, 7.034], [-0.25, 10.514, 7.034], [-8.886, 7.134, 7.034], [-8.136, 3.755, 7.034], [-7.385, 0.376, 7.034], [-12.266, 8.261, 7.034], [-11.515, 4.881, 7.034], [-10.764, 1.502, 7.034], [-6.258, 9.387, 7.034], [-14.894, 6.008, 7.034], [-14.143, 2.628, 7.034], [-9.638, 10.514, 7.034], [-16.772, 0.376, 7.034]]}}], "notes_on_the_results": {"notes": ["in the first cell, the contact's top layer has distorted, by up to 0.12 Å, as in a charge density wave that fits this cell or by the sheet's pull, while the slab's bottom was held flat, so the barriers and the step in the vacuum level include any change that this makes in the contact", "in the second cell, the contact's top layer has distorted, by up to 0.13 Å, as in a charge density wave that fits this cell or by the sheet's pull, while the slab's bottom was held flat, so the barriers and the step in the vacuum level include any change that this makes in the contact"]}, "run_times": ["starting structure from the learned potential PET-MAD, 2 runs (176 to 180 atoms): 81 to 100 s each on 16 vCPUs (AMD EPYC).", "r²SCAN+rVV10 relaxation in our DFT code, 2 runs (176 to 180 atoms): 5,690 to 5,712 s each on 60 vCPUs (AMD EPYC, Intel Xeon).", "r²SCAN+rVV10 single point in our DFT code, 2 runs (176 to 180 atoms): 226 to 318 s each on 60 vCPUs (AMD EPYC).", "r²SCAN+rVV10 single points on the whole and its two parts in our DFT code, 2 runs (176 to 180 atoms): 421 to 966 s each on 60 vCPUs (AMD EPYC)."]}